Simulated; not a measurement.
{"formula": "NaBa3Pu2O9", "space_group": "Cm", "property": "magnetic ground state among collinear orders", "method": {"name": "r²SCAN", "program": "dft", "known_error": "On compounds of Ce, Yb and the actinides in our tests, it told rightly whether a magnet has a net moment or is an antiferromagnet in 29 of 41, and gave moments to 30 of 43 that have no magnetic order."}, "notes": ["The moments are spins alone, and a site's is that within a sphere whose radius is about 0.4 of its atom's shortest bond.", "A label such as Pu1 counts that element's sites, in the structure's order.", "The values with spin–orbit coupling rest on a further run, with no atom moved and the spins started along c. All the others leave it out. A small change in an actinide's spin doesn't show that the coupling matters little.", "A partly filled 5f shell has several states in r²SCAN, and a calculation can end in one that is up to 0.1 eV per atom above the lowest, with another gap and another ranking of the magnetic orders. An order of the 5f electrons can distort a crystal far more here than it really does: in our tests it strained a cubic one by 3.5%.", "The moments on plutonium are the spins alone, without the orbital moment, which opposes the spin and is usually as large or larger. The real moments on plutonium, and their order, may be quite different, or they may vanish.", "r²SCAN puts the filled 5f levels of plutonium too high and the empty ones too low, so the real gap may be much wider than r²SCAN's, as it was by 1.5 to 2 eV in our tests of three dioxides."], "caution": "Some of these results are doubtful; see the notes after them.", "values": {"magnetic_order": "antiferromagnetic", "kind_of_order_is_decided_in_this_method": true, "net_moment_μB_per_formula_unit": 0.0, "site_moments_μB": {"Pu1": [2.68, -2.68], "Pu2": [1.99, -1.99], "O2": [0.08, -0.08], "O6": [0.08, -0.08], "O4": [0.07, -0.07], "O1": [0.06, -0.06], "O3": [0.11, -0.11]}, "with_spin_orbit": {"sizes_of_spin_moments_μB": {"Pu": {"from": 1.8, "to": 2.49}}}, "without_it_on_the_same_k_points": {"sizes_of_spin_moments_μB": {"Pu": {"from": 1.99, "to": 2.68}}}, "list_of_orders_from_another_structure_or_filling": [{"order": "the ground state's order (spins opposed in none of the Pu1–Pu2 pairs at 4.29 Å, all at 4.31 Å and none at 6.12 Å)", "energy_meV_per_magnetic_atom": -3.5}, {"order": "spins opposed in none of the Pu1–Pu2 pairs at 4.29 Å, all at 4.31 Å and all at 6.12 Å", "energy_meV_per_magnetic_atom": -3.2}, {"order": "spins opposed in all of the Pu1–Pu2 pairs at 4.29 Å, all at 4.31 Å and all at 6.12 Å", "energy_meV_per_magnetic_atom": -2.4}, {"order": "parallel spins", "energy_meV_per_magnetic_atom": 0}]}, "structure": {"cell": {"a": 10.571, "b": 6.061, "c": 7.54, "beta": 90.84}, "sites": [["Na", "2a", 0, 0, 0], ["Ba", "2a", 0.005, 0, 0.4938], ["Ba", "2a", 0.3428, 0, 0.8538], ["Ba", "2a", 0.6718, 0, 0.1501], ["Pu", "2a", 0.3371, 0, 0.335], ["Pu", "2a", 0.6709, 0, 0.6652], ["O", "2a", 0.1631, 0, 0.2105], ["O", "2a", 0.5329, 0, 0.4649], ["O", "2a", 0.8053, 0, 0.8467], ["O", "4b", 0.073, 0.2673, 0.799], ["O", "4b", 0.2755, 0.2524, 0.5269], ["O", "4b", 0.3979, 0.2371, 0.1685]], "relaxed_in": "r²SCAN", "starting_structure": "a calculated one from the Alexandria database"}, "ground_state": {"method": "r²SCAN", "program": "dft", "energy_above_hull_meV_per_atom": 42}, "notes_on_the_results": {"notes": ["By their coarse meshes of k-points, the list's energies can be several meV off.", "The runs in the list of orders had another structure, spin state or filling of the orbitals than the ground state, so their energies don't measure the coupling of its spins.", "The crystal's relaxation began in space group P-3m1 with 15 atoms in the primitive cell, and didn't keep that symmetry.", "Spins are parallel out to 4.29 Å, and opposed in all of the Pu1–Pu2 pairs at 4.31 Å and in none of the Pu1–Pu1 pairs at 6.06 Å. The pairs that O bridges at over 140° are Pu–O–Pu at 4.29 Å (159°), all parallel; and Pu–O–Pu at 4.31 Å (164°), all opposed.", "This is the lowest state found from 20 collinear starts. The list's distances and energies, per Pu, are from rougher runs with fewer k-points, on one structure close to the final one. With the two compared states relaxed and with the full k-points, this state lies 2.5 meV per Pu below parallel spins. The list leaves out further states, from +0.2 up.", "The starting structure's symmetry leaves electrons in a partly filled degenerate level, so strains that split it were tried too, and led to this state.", "Parallel spins gain 115 meV per Pu on leaving the crystal's symmetry, under which the electrons share a degenerate level's orbitals equally. That comes from filling some of those orbitals rather than others, together with the distortion, and mostly from the filling if the atoms hardly move. The comparison of the orders allows for it.", "Spin–orbit coupling, which the search of orders leaves out, splits an f shell's levels by itself, so the real crystal may gain nothing by distorting."]}}